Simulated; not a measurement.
{"material": "amorphous Si₀.₆La₀.₄O₁.₈ on monolayer MoTe₂", "family": "amorphous insulators on monolayer channels", "design": {"channel": "MoTe2", "host": "Si", "guest": "La", "share": 0.4, "nitrogen": 0}, "what": "one cell of amorphous Si₀.₆La₀.₄O₁.₈", "formula": "La16O72Si24", "method": "Quenched from the melt with the learned potential PET-MAD, which also gave the vibrations, and relaxed with its cell in r²SCAN (our DFT code). The gap with vibrations is from one snapshot, so its difference from the gap at rest is noisy. A gap is at Γ. It passes over one filled level for every 20 anions, and up to as many empty ones that are spread over fewer than ten atoms. The optical permittivity is from r²SCAN in VASP.", "check_against_measurements": {"summary": "This method failed its check, against 20 barriers for holes by photoemission on MoS₂ and WS₂ of one or more layers. A change of insulator was 1.31 eV off (root mean square), where 0.5 was allowed and predicting no change gives 1.28. The values were 1.0 eV off, and the worst, one each of TiO₂ and ZnO, 2.5 eV. Three changes of channel on silica were 0.95 eV off, against 0.57. Six conduction edges by internal photoemission were from 0.4 eV too low to 1.4 eV too high. These figures are from before hydrogen was tethered to the anions in the melt. The channel's gap, which the barrier for electrons subtracts, is unchecked, as are the density, the permittivity and the bonds.", "properties": {}}, "caveats": ["By our own rule, a cell is partly crystallised if its cations' strongest Bragg peak is over half a perfect crystal's. Glassy ones have 0.15 to 0.4 of it, and some lie between.", "The hybrid's gaps of these glasses can miss those of real films by about 2 eV either way. Silica's is 9.9 eV against a measured 8.9 (Afanas'ev and Stesmans, 2000)."], "quench_ps": 13.8, "partly_crystallised": false, "density_g_cm3": 4.095, "optical_permittivity_zz": 2.964, "gap_ev": {"r2scan": 4.725, "hse06": 5.968, "dielectric_dependent_pbe0": 7.557, "dielectric_dependent_pbe0_with_vibrations": 7.269}, "cations": {"La": {"anions_around": 7.25, "median_bond_angstrom": 2.502}, "Si": {"anions_around": 4.0, "median_bond_angstrom": 1.628}}, "largest_force_left_ev_angstrom": 0.033, "structure_from_learned_potential": {"lattice_angstrom": [[11.798, 0.0, 0.0], [0.0, 11.798, 0.0], [0.0, 0.0, 11.798]], "sites_fractional": [["O", 0.8997, 0.7903, 0.6867], ["O", 0.4, 0.8735, 0.5785], ["O", 0.1491, 0.5908, 0.0392], ["Si", 0.3615, 0.6784, 0.3482], ["La", 0.8694, 0.776, 0.8839], ["O", 0.9024, 0.5766, 0.86], ["O", 0.8515, 0.8508, 0.2232], ["Si", 0.7653, 0.7395, 0.2099], ["La", 0.6132, 0.7749, 0.4563], ["O", 0.5683, 0.2129, 0.7561], ["La", 0.23, 0.9763, 0.0716], ["O", 0.9647, 0.7531, 0.0585], ["O", 0.2338, 0.6777, 0.3949], ["La", 0.647, 0.0614, 0.8727], ["La", 0.0164, 0.9015, 0.5297], ["La", 0.9997, 0.238, 0.6617], ["Si", 0.1417, 0.6317, 0.4854], ["O", 0.1476, 0.6384, 0.818], ["Si", 0.2972, 0.2272, 0.1089], ["O", 0.4164, 0.3469, 0.8693], ["O", 0.2215, 0.8, 0.9521], ["O", 0.0436, 0.483, 0.7004], ["Si", 0.6115, 0.2894, 0.3926], ["Si", 0.9397, 0.0447, 0.9538], ["O", 0.515, 0.3926, 0.3792], ["O", 0.8371, 0.6312, 0.2478], ["O", 0.0046, 0.9422, 0.8792], ["La", 0.7244, 0.042, 0.2178], ["O", 0.622, 0.2202, 0.2766], ["O", 0.4005, 0.3156, 0.1298], ["O", 0.5643, 0.5446, 0.0626], ["O", 0.8439, 0.1, 0.8793], ["O", 0.1382, 0.8675, 0.6961], ["O", 0.3897, 0.0605, 0.6944], ["O", 0.718, 0.0158, 0.42], ["Si", 0.9583, 0.8678, 0.1337], ["Si", 0.6204, 0.7542, 0.7842], ["O", 0.2409, 0.4572, 0.274], ["O", 0.1807, 0.3041, 0.0698], ["O", 0.5958, 0.2422, 0.9668], ["O", 0.6866, 0.7137, 0.6668], ["La", 0.3294, 0.865, 0.7884], ["O", 0.4632, 0.9482, 0.9145], ["O", 0.0364, 0.7154, 0.486], ["O", 0.6181, 0.9774, 0.0668], ["O", 0.5883, 0.1958, 0.495], ["Si", 0.4532, 0.0077, 0.5907], ["Si", 0.0927, 0.9721, 0.7713], ["O", 0.0077, 0.4748, 0.2595], ["O", 0.4075, 0.0321, 0.4579], ["Si", 0.6789, 0.0889, 0.5279], ["O", 0.2089, 0.9384, 0.4481], ["O", 0.31, 0.1486, 0.9971], ["O", 0.9315, 0.3222, 0.484], ["O", 0.6116, 0.4194, 0.8158], ["La", 0.6053, 0.3511, 0.1241], ["La", 0.4443, 0.53, 0.7727], ["O", 0.4897, 0.7437, 0.7524], ["La", 0.6915, 0.3367, 0.646], ["O", 0.769, 0.1442, 0.6121], ["O", 0.0234, 0.119, 0.4392], ["Si", 0.2108, 0.6636, 0.9396], ["O", 0.1901, 0.2189, 0.6069], ["O", 0.8865, 0.963, 0.0535], ["O", 0.5247, 0.7694, 0.0334], ["O", 0.388, 0.6457, 0.2233], ["O", 0.7337, 0.708, 0.0746], ["O", 0.5901, 0.9996, 0.5976], ["O", 0.403, 0.9288, 0.1331], ["O", 0.3386, 0.6114, 0.9264], ["Si", 0.3387, 0.9048, 0.4536], ["Si", 0.6099, 0.6647, 0.0197], ["Si", 0.8188, 0.7066, 0.6178], ["Si", 0.0734, 0.2573, 0.9944], ["O", 0.2029, 0.6196, 0.6082], ["O", 0.2004, 0.027, 0.8352], ["La", 0.2822, 0.2174, 0.7909], ["Si", 0.1663, 0.5438, 0.7189], ["O", 0.9119, 0.2294, 0.2699], ["La", 0.2285, 0.1541, 0.4247], ["O", 0.0166, 0.0433, 0.6828], ["La", 0.8509, 0.513, 0.4039], ["O", 0.1054, 0.3009, 0.3532], ["O", 0.1006, 0.5044, 0.449], ["O", 0.2636, 0.453, 0.7399], ["La", 0.331, 0.5059, 0.1078], ["Si", 0.5, 0.9062, 0.0424], ["O", 0.7194, 0.3596, 0.4372], ["Si", 0.8663, 0.2867, 0.1505], ["O", 0.5336, 0.469, 0.5904], ["O", 0.6467, 0.6578, 0.8828], ["O", 0.8514, 0.5708, 0.6337], ["O", 0.7804, 0.1927, 0.1036], ["O", 0.0913, 0.2724, 0.8608], ["O", 0.8057, 0.7398, 0.4871], ["O", 0.9653, 0.3233, 0.0558], ["Si", 0.9824, 0.2399, 0.3885], ["O", 0.3986, 0.8146, 0.37], ["O", 0.6549, 0.7852, 0.2738], ["O", 0.0714, 0.9176, 0.1821], ["Si", 0.9134, 0.5035, 0.7449], ["Si", 0.5365, 0.5076, 0.4595], ["La", 0.9539, 0.548, 0.0884], ["O", 0.2625, 0.1479, 0.2162], ["O", 0.8013, 0.406, 0.1688], ["O", 0.0393, 0.1216, 0.0139], ["Si", 0.546, 0.3056, 0.8564], ["O", 0.8614, 0.3779, 0.741], ["O", 0.4419, 0.6104, 0.4409], ["O", 0.688, 0.865, 0.8268], ["O", 0.6511, 0.5774, 0.4285], ["Si", 0.1211, 0.4383, 0.3273]]}, "structure_after_r2scan": {"lattice_angstrom": [[12.058, -0.33, 0.018], [-0.33, 11.494, -0.083], [0.018, -0.083, 11.856]], "sites_fractional": [["O", 0.9068, 0.78, 0.6999], ["O", 0.3842, 0.8873, 0.5871], ["O", 0.1513, 0.5955, 0.0396], ["Si", 0.3694, 0.6803, 0.3569], ["La", 0.8601, 0.7698, 0.8908], ["O", 0.9035, 0.5694, 0.8652], ["O", 0.8537, 0.854, 0.2224], ["Si", 0.7628, 0.7391, 0.2126], ["La", 0.6229, 0.789, 0.4655], ["O", 0.5956, 0.2104, 0.7703], ["La", 0.231, 0.9778, 0.0759], ["O", 0.9593, 0.7463, 0.061], ["O", 0.2427, 0.6744, 0.4018], ["La", 0.6734, 0.0807, 0.9052], ["La", 0.0205, 0.8756, 0.5261], ["La", 0.9811, 0.2219, 0.651], ["Si", 0.1516, 0.6128, 0.486], ["O", 0.144, 0.6347, 0.8194], ["Si", 0.2935, 0.2352, 0.1039], ["O", 0.4204, 0.3377, 0.8489], ["O", 0.2233, 0.8068, 0.9483], ["O", 0.0379, 0.4829, 0.6952], ["Si", 0.6217, 0.2934, 0.3956], ["Si", 0.953, 0.0373, 0.9443], ["O", 0.5277, 0.3939, 0.3771], ["O", 0.8264, 0.6268, 0.2472], ["O", 0.01, 0.9308, 0.8715], ["La", 0.7258, 0.0368, 0.2302], ["O", 0.6334, 0.2215, 0.2801], ["O", 0.3975, 0.329, 0.1244], ["O", 0.5545, 0.5473, 0.061], ["O", 0.8681, 0.101, 0.8697], ["O", 0.14, 0.8542, 0.6865], ["O", 0.3931, 0.0867, 0.6959], ["O", 0.7063, 0.0053, 0.4289], ["Si", 0.9569, 0.8684, 0.1308], ["Si", 0.6204, 0.7674, 0.7869], ["O", 0.2332, 0.4544, 0.258], ["O", 0.1832, 0.3109, 0.0619], ["O", 0.5893, 0.2622, 0.9767], ["O", 0.6898, 0.7189, 0.6742], ["La", 0.337, 0.879, 0.7939], ["O", 0.4683, 0.9555, 0.9224], ["O", 0.0367, 0.6768, 0.4788], ["O", 0.6146, 0.9821, 0.0822], ["O", 0.5941, 0.1986, 0.4975], ["Si", 0.4469, 0.0242, 0.5936], ["Si", 0.0936, 0.9595, 0.7601], ["O", 0.0094, 0.4854, 0.2697], ["O", 0.4008, 0.0453, 0.4622], ["Si", 0.6751, 0.0893, 0.5334], ["O", 0.2084, 0.9314, 0.4404], ["O", 0.3043, 0.1513, 0.9944], ["O", 0.9311, 0.3149, 0.4718], ["O", 0.6088, 0.4317, 0.8135], ["La", 0.5966, 0.3644, 0.1374], ["La", 0.443, 0.5312, 0.7687], ["O", 0.494, 0.7551, 0.748], ["La", 0.6917, 0.3475, 0.6498], ["O", 0.7714, 0.1479, 0.6095], ["O", 0.008, 0.1056, 0.4268], ["Si", 0.2107, 0.6663, 0.936], ["O", 0.1738, 0.2156, 0.5953], ["O", 0.8906, 0.9538, 0.0407], ["O", 0.5188, 0.7724, 0.0392], ["O", 0.3952, 0.651, 0.2314], ["O", 0.7251, 0.7142, 0.0784], ["O", 0.5792, 0.0025, 0.5986], ["O", 0.3986, 0.9304, 0.1374], ["O", 0.3353, 0.6188, 0.9181], ["Si", 0.3359, 0.9099, 0.4579], ["Si", 0.6031, 0.6722, 0.0212], ["Si", 0.8178, 0.7031, 0.6284], ["Si", 0.0753, 0.2566, 0.9914], ["O", 0.2063, 0.6163, 0.6107], ["O", 0.1981, 0.0279, 0.82], ["La", 0.2657, 0.2264, 0.78], ["Si", 0.1631, 0.5402, 0.7196], ["O", 0.8928, 0.213, 0.2607], ["La", 0.2134, 0.1521, 0.4184], ["O", 0.0167, 0.025, 0.6718], ["La", 0.8642, 0.5266, 0.4114], ["O", 0.0914, 0.2879, 0.3276], ["O", 0.1279, 0.4767, 0.4513], ["O", 0.2557, 0.4493, 0.7425], ["La", 0.3305, 0.5193, 0.1043], ["Si", 0.496, 0.9117, 0.0495], ["O", 0.7259, 0.3712, 0.443], ["Si", 0.8594, 0.2732, 0.1378], ["O", 0.5291, 0.4658, 0.5907], ["O", 0.6388, 0.6681, 0.8852], ["O", 0.8415, 0.5623, 0.6429], ["O", 0.7784, 0.1717, 0.0844], ["O", 0.0839, 0.2749, 0.8584], ["O", 0.82, 0.7455, 0.4997], ["O", 0.969, 0.3136, 0.0581], ["Si", 0.9717, 0.2279, 0.3754], ["O", 0.4071, 0.8209, 0.3833], ["O", 0.6617, 0.7907, 0.2815], ["O", 0.0684, 0.9223, 0.1801], ["Si", 0.9137, 0.4976, 0.7483], ["Si", 0.5414, 0.5118, 0.4633], ["La", 0.9602, 0.5425, 0.0907], ["O", 0.2599, 0.1553, 0.2121], ["O", 0.8019, 0.3955, 0.1533], ["O", 0.0503, 0.1149, 0.0116], ["Si", 0.5496, 0.3091, 0.8563], ["O", 0.8607, 0.3664, 0.7439], ["O", 0.4478, 0.6103, 0.4443], ["O", 0.692, 0.8799, 0.8328], ["O", 0.6554, 0.5892, 0.4419], ["Si", 0.12, 0.4301, 0.3199]]}, "run_times": ["r²SCAN and HSE06 on the channel in our DFT code, 2 runs (3 to 12 atoms): 17 to 235 s each on 16 vCPUs (AMD EPYC, Intel Xeon).", "melt, quench and vibrations of the glass with PET-MAD, 6 runs (112 atoms): 1,949 to 2,708 s each on 4 vCPUs (AMD EPYC).", "r²SCAN relaxation of the glass in our DFT code, 6 runs (112 atoms): 209 to 543 s each on 16 vCPUs (AMD EPYC).", "levels of the glass in our DFT code, once with HSE06 and twice with dielectric-dependent PBE0, 6 runs (112 atoms): 307 to 638 s each on 16 vCPUs (AMD EPYC).", "melt and quench of the film with PET-MAD, 16 runs (152 atoms): 1,329 to 2,670 s each on 4 vCPUs (AMD EPYC, Intel Xeon).", "relaxation of the sheet on the film with PET-MAD and D3, 16 runs (188 atoms): 580 to 954 s each on 4 vCPUs (AMD EPYC).", "r²SCAN+rVV10 relaxation of the stack in our DFT code, 16 runs (188 atoms): 109 to 526 s each on 16 vCPUs (AMD EPYC, Intel Xeon)."]}